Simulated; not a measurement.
{"formula": "Co2Ni9Zn", "space_group": "P4/mmm", "property": "band gap", "method": {"name": "HSE06, without phonons or spin–orbit coupling", "program": "dft", "known_error": "In our tests HSE06 closed several narrow gaps, of up to 0.3 eV, and an optical one of 0.75 eV. A zero can also be false where the real crystal has a lower symmetry."}, "notes": ["The remaining notes are on the crystal's structure and ground state.", "r²SCAN puts the magnetic metals Cr, Fe and Co too low in energy beside many of their compounds, so one that has been made can seem unstable, most of all where that element is among its competing phases.", "r²SCAN can give a metal moments that are too large, or that the real one lacks, and can choose the wrong order."], "values": {"band_gap_eV": 0.0}, "structure": {"cell": {"a": 3.488, "c": 10.589}, "sites": [["Co", "2g", 0, 0, 0.3319], ["Ni", "1c", 0.5, 0.5, 0], ["Ni", "2e", 0, 0.5, 0.5], ["Ni", "2h", 0.5, 0.5, 0.3355], ["Ni", "4i", 0, 0.5, 0.1708], ["Zn", "1a", 0, 0, 0]], "relaxed_in": "r²SCAN", "starting_structure": "a calculated one from the Alexandria database"}, "ground_state": {"method": "r²SCAN", "program": "dft", "energy_above_hull_meV_per_atom": 12, "band_gap_eV": 0.0, "magnetic_order": "ferromagnetic"}, "notes_on_the_results": {"notes": ["Neither spin has a gap at the Fermi level in HSE06."]}, "run_times": {"this_property": ["HSE06 single point with band energies (12 atoms, 128 k-points, bands at 6 k-points, spin-polarised): 56 s on 16 vCPUs (AMD EPYC).", "HSE06 single point (12 atoms, 128 k-points, spin-polarised): 35 s on 16 vCPUs (AMD EPYC).", "Together these used 24 vCPU-minutes."]}}